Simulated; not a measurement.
{"formula": "NdGaO3", "space_group": "Pnma", "property": "relaxed structure and ground state", "method": {"name": "SCAN", "program": "VASP 6.6.1", "in_general": "The crystal is relaxed with density functional theory in VASP, a plane-wave PAW code, using SCAN, a meta-GGA functional, with spin. DFT starts from a learned potential's guess (PET-MAD or PET-OMat) where that lies near the starting structure, and from the starting structure too where the guess goes far. A few collinear magnetic orders are tried wherever a moment survives, and the relaxation keeps the starting symmetry unless such an order lowers it. All this is at 0 K, for perfectly ordered crystals, without zero-point energy, spin–orbit coupling, a Hubbard U or long-range dispersion forces. VASP gives the energies, forces and stresses, and our own optimiser moves the atoms and the cell, with the stress corrected for the finite cutoff.", "caveats": ["Holding 4f in the core can leave false steps in formation energy against La and Lu, which keep it in the valence. We haven't measured them in SCAN. A frozen 4f shell overstates the lanthanides' contraction. In our r²SCAN tests against measured cells, insulators' volumes were typically 2% too large with Pr or Nd and 1 to 2% too small with Dy to Tm, against 0.5% too large with Y, La or Lu.", "Our PAW files hold the 4f electrons of Nd in the core, as those of a trivalent ion, so its 4f moments and levels are left out unless a method treats that shell by name."]}, "notes": ["Nd is calculated as trivalent, with its 4f electrons held in the core, so their moment and levels are left out.", "Holding 4f in the core can leave false steps in formation energy against La and Lu, which keep it in the valence. We haven't measured them in SCAN. A frozen 4f shell overstates the lanthanides' contraction. In our r²SCAN tests against measured cells, insulators' volumes were typically 2% too large with Pr or Nd and 1 to 2% too small with Dy to Tm, against 0.5% too large with Y, La or Lu."], "values": {"volume_Å3_per_atom": 11.54, "density_g_per_cm3": 7.54, "formation_energy_eV_per_atom": -2.928, "band_gap_eV": 4.43, "least_direct_gap_eV": 4.54, "magnetic_order_without_4f_moments": "none"}, "structure": {"cell": {"a": 5.513, "b": 7.715, "c": 5.426}, "sites": [["Nd", "4c", 0.0448, 0.25, 0.489], ["Ga", "4a", 0, 0, 0], ["O", "4c", 0.4811, 0.25, 0.5826], ["O", "8d", 0.2107, 0.5442, 0.7113]], "relaxed_in": "SCAN", "starting_structure": "a measured one from the Crystallography Open Database", "before_relaxation": {"space_group": "Pnma", "cell": {"a": 5.495, "b": 7.687, "c": 5.418}, "sites": [["Nd", "4c", 0.0427, 0.25, 0.4909], ["Ga", "4a", 0, 0, 0], ["O", "4c", 0.4819, 0.25, 0.5803], ["O", "8d", 0.2092, 0.5426, 0.7098]]}}, "measured": ["Measured at an unlisted temperature: a = 5.495 Å, b = 7.687 Å and c = 5.418 Å (Vasylechko et al., Journal of Alloys and Compounds 297, 46, 2000; COD 1522094). The relaxed volume is 0.8% larger. In the measured cell, the relaxed fractional coordinates put every atom within 0.02 Å of its measured place."], "notes_on_the_results": {"notes": ["Relaxed NdGaO₃: space group Pnma, 20 atoms in the primitive cell, 11.54 Å³ per atom, 7.54 g/cm³", "Neighbours: Nd has 8 O at 2.35 to 2.73 Å [2 more O at 3.12 to 3.15 Å]. Ga has 6 O (4 at 1.98 and 2 at 1.99 Å) [GaO₆ octahedron]. O1 has 2 Ga at 1.98 Å (153° apart) and 2 Nd at 2.35 and 2.46 Å. O2 has 2 Ga at 1.98 and 1.99 Å (153° apart) and 3 Nd (1 at 2.38, 1 at 2.57 and 1 at 2.73 Å). The shortest Nd–Ga distance is 3.17 Å, Nd–Nd 3.78 Å and Ga–Ga 3.86 Å.", "Formation energy: −2.928 eV per atom, from double hcp Nd (space group P6_3/mmc), α-Ga (space group Cmce) and O₂ molecules.", "Magnetism: no moments survive from a start with parallel spins. Nd's 4f moment is left out, since its 4f electrons are held in the core.", "Band gap (SCAN): 4.43 eV, indirect, from the zone-boundary point k = (0.5, 0, 0.5) to Γ. The least direct gap is 4.54 eV, at Γ. Here k is in the reciprocal axes of the conventional cell."]}, "run_times": {"this_calculation": ["The learned potential PET-OMat, first guess at the structure, which DFT may not use (20 atoms): 8 s on 4 vCPUs (AMD EPYC).", "VASP, SCAN single point (20 atoms, 24 k-points, spin-polarised, light settings): 2.2 h on 4 vCPUs (AMD EPYC).", "VASP, SCAN single point (20 atoms, 96 k-points): 19 min on 16 vCPUs (AMD EPYC).", "The learned potential PET-OMat, finite-difference Hessian to precondition DFT's relaxation (20 atoms): 11 s on 4 vCPUs (Intel Xeon).", "VASP, SCAN relaxation (20 atoms, 24 k-points, 4 steps): 37 min on 16 vCPUs (AMD EPYC).", "VASP, SCAN single point with band energies (20 atoms, 36 k-points, bands at 87 k-points): 12 min on 16 vCPUs (AMD EPYC).", "Together these used 27 vCPU-hours."]}}